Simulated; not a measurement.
{"formula": "Lu2Te4O11", "space_group": "C2/c", "property": "electric field gradients and quadrupole couplings", "method": {"name": "r²SCAN", "program": "dft", "known_error": "In our tests on 74 crystals, 83 quadrupole couplings of various elements lay typically 10% from the measured ones, and within 25% four times in five, though small ones can be far off."}, "notes": ["The gradients are for atoms at rest. Vzz is the tensor's principal value of largest size. A coupling is the size of eQVzz/h, for the isotope's tabulated quadrupole moment Q (Stone, IAEA, INDC(NDS)-0833, 2021). A site's number counts its element's sites in the structure's order.", "Spin–orbit coupling is left out, which can move the gradients at and beside Lu and Te. In our tests it moved some heavy elements' by next to nothing, and Bi's in Bi₂Se₃ by over half.", "The remaining notes are on the crystal's structure and ground state.", "The gap in r²SCAN is typically 20 to 30% too narrow, by our tests."], "structure": {"cell": {"a": 12.286, "b": 5.072, "c": 16.015, "beta": 105.7}, "sites": [["Lu", "8f", 0.119, 0.2495, 0.0362], ["Te", "8f", 0.1219, 0.219, 0.6974], ["Te", "8f", 0.1275, 0.219, 0.375], ["O", "4e", 0, 0.6515, 0.25], ["O", "8f", 0.0237, 0.0765, 0.5938], ["O", "8f", 0.0698, 0.3953, 0.4563], ["O", "8f", 0.1467, 0.4417, 0.1653], ["O", "8f", 0.2077, 0.0478, 0.9477], ["O", "8f", 0.2462, 0.0619, 0.6256]], "relaxed_in": "r²SCAN", "starting_structure": "a measured one from the Crystallography Open Database"}, "values": {"sites": {"Lu": {"Vzz_1e21_V_per_m2": 9.82, "asymmetry": 0.73, "isotope": "175Lu", "quadrupole_coupling_size_MHz": 829, "highest_NQR_line_MHz": 168}, "Te1": {"Vzz_1e21_V_per_m2": -49.9, "asymmetry": 0.43}, "Te2": {"Vzz_1e21_V_per_m2": -47.5, "asymmetry": 0.19}, "O1": {"Vzz_1e21_V_per_m2": 10.7, "asymmetry": 0.3, "Vzz_axis": "at 19° to its shortest bond (to Te)", "isotope": "17O", "quadrupole_coupling_size_MHz": 6.6, "highest_NQR_line_MHz": 1.95}, "O2": {"Vzz_1e21_V_per_m2": 10.8, "asymmetry": 0.09, "Vzz_axis": "towards a neighbouring Te", "isotope": "17O", "quadrupole_coupling_size_MHz": 6.71, "highest_NQR_line_MHz": 2.01}, "O3": {"Vzz_1e21_V_per_m2": 12.0, "asymmetry": 0.22, "Vzz_axis": "towards a neighbouring Te", "isotope": "17O", "quadrupole_coupling_size_MHz": 7.44, "highest_NQR_line_MHz": 2.21}, "O4": {"Vzz_1e21_V_per_m2": 12.1, "asymmetry": 0.15, "Vzz_axis": "towards a neighbouring Te", "isotope": "17O", "quadrupole_coupling_size_MHz": 7.5, "highest_NQR_line_MHz": 2.24}, "O5": {"Vzz_1e21_V_per_m2": 11.3, "asymmetry": 0.27, "Vzz_axis": "towards a neighbouring Te", "isotope": "17O", "quadrupole_coupling_size_MHz": 6.98, "highest_NQR_line_MHz": 2.06}, "O6": {"Vzz_1e21_V_per_m2": 10.1, "asymmetry": 0.69, "Vzz_axis": "towards a neighbouring Te", "isotope": "17O", "quadrupole_coupling_size_MHz": 6.23, "highest_NQR_line_MHz": 1.73}}}, "ground_state": {"method": "r²SCAN", "program": "dft", "energy_above_hull_meV_per_atom": 0, "magnetic_order": "none"}, "notes_on_the_results": {"notes": ["By Löwdin's projections, O3's p orbital along the axis of Vzz holds 1.46 electrons, and the two across it 1.78 each on average; O4's p orbital along the axis of Vzz holds 1.46 electrons, and the two across it 1.79 each on average; O5's p orbital along the axis of Vzz holds 1.47 electrons, and the two across it 1.78 each on average. These counts move charge from anions to cations, so they compare only between sites with like neighbours, and to about 0.03 electron. In our tests such counts followed large changes of a gradient, but not always those of about 10%."]}, "run_times": {"this_property": ["r²SCAN single point with electric field gradients (34 atoms, 108 k-points): 29 s on 16 vCPUs (AMD EPYC).", "r²SCAN single point (34 atoms, 108 k-points): 41 s on 16 vCPUs (AMD EPYC).", "Together these used 19 vCPU-minutes."]}}